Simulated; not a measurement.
{"formula": "NbAs", "space_group": "P-6m2", "property": "vacancy", "of": {"defect": "As vacancy", "charge": 0}, "method": {"name": "r²SCAN supercell, relaxed in a fixed cell", "program": "dft", "known_error": "In 25 pure metals the vacancy's energy was 0.3 eV from the measured one on average and up to 1.1 eV off; no alloy or metallic compound was checked, and of magnetic compounds only two oxides, whose O vacancies were 0.3 and 0.9 eV too high."}, "notes": ["It is in a supercell of 54 atoms that repeats every 10.3 Å.", "In the compound the chemical potential of As is at most its element's, and wherever it is lower, the vacancy costs less by as much."], "structure": {"cell": {"a": 3.427, "c": 3.461}, "sites": [["Nb", "1a", 0, 0, 0], ["As", "1d", "1/3", "2/3", 0.5]], "relaxed_in": "r²SCAN", "starting_structure": "a calculated one from the Alexandria database"}, "values": {"formation_energy_with_its_atom_put_in_its_element_eV": 4.14, "the_same_with_no_atom_moved_eV": 4.23, "element_as": "black As (space group Cmce, not its usual form)", "change_of_net_moment_muB": 0.0}, "ground_state": {"method": "r²SCAN", "program": "dft", "energy_above_hull_meV_per_atom": 6, "magnetic_order": "none"}, "notes_on_the_results": {"notes": ["Relaxing moves the nearest atoms: 6 Nb by under 0.01 Å.", "A learned potential (PET-OMat) gave DFT its first guess, and found no other low minimum by pushing the atoms around this vacancy.", "The remaining notes are on the crystal's structure and ground state.", "The crystal lies 6 meV per atom above another structure of this formula, a measured one (COD 1537320) in space group I4_1md."]}, "run_times": {"this_property": ["The learned potential PET-OMat, relaxations of a supercell with a vacancy (53 atoms, 1 defect position): 22 s on 16 vCPUs (AMD EPYC).", "r²SCAN relaxation in a fixed cell, 2 runs (3×3×3 k-mesh, 4 steps): 28 s (54 atoms) and 30 s (53 atoms) on 16 vCPUs (AMD EPYC).", "r²SCAN single point, 4 runs (53 atoms): from 22 s (3×3×3 k-mesh) to 72 s (6×6×6 k-mesh) on 16 vCPUs (AMD EPYC), summing to 3.0 min.", "r²SCAN single point, 2 runs (2 atoms): 5 s (9×9×9 k-mesh) and 11 s (18×18×18 k-mesh) on 4 vCPUs (AMD EPYC).", "Together these used 71 vCPU-minutes.", "Its runs, timed or not, include those on the perfect crystal, but not any shared ones behind its element's energy."]}}